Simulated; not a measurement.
{"formula": "Ga3AlP4", "space_group": "P-43m", "property": "Seebeck coefficient against doping and temperature", "of": {"carriers": "electrons"}, "method": {"name": "Boltzmann equation at a constant relaxation time, on r²SCAN's bands with spin–orbit coupling", "program": "The DFT code and BoltzTraP2 26.3.1"}, "notes": ["BoltzTraP2 interpolated the bands from 174 k-points that symmetry leaves distinct, and misses further points near the edges by about 1 meV.", "Each mass is that of one parabolic band with as many electrons and the same conductivity or Seebeck coefficient.", "While one sign of carrier conducts, the coefficient depends on how the relaxation time changes with energy, and not on its length. The second set of values has scattering in proportion to the density of states, which in doped crystals missed measurements by more, nearly always falling short, and sometimes had the wrong sign.", "Doping only moves the Fermi level in the static crystal's bands, which is crude at 10²¹ per cm³. Phonon drag and polarons are left out, and whether the crystal can be so doped or so heated isn't calculated.", "The remaining notes are on the crystal's structure and ground state.", "The gap in r²SCAN is typically 20 to 30% too narrow, by our tests."], "caution": "Some of these results are doubtful; see the notes after them.", "values": {"net_doping_per_cm3": [1e+18, 1e+19, 1e+20, 1e+21], "seebeck_coefficient_microvolt_per_K": {"300 K": [-517, -321, -143, -49], "600 K": [-617, -420, -231, -94], "900 K": [-683, -485, -292, -133]}, "seebeck_coefficient_with_scattering_by_density_of_states_microvolt_per_K": {"300 K": [-465, -270, -102, -24], "600 K": [-560, -363, -177, -53], "900 K": [-618, -421, -229, -82]}, "conductivity_over_relaxation_time_1e18_per_ohm_m_s": {"300 K": [0.072, 0.72, 6.6, 56], "600 K": [0.064, 0.63, 6.2, 57], "900 K": [0.06, 0.6, 6.0, 57]}, "undoped_seebeck_coefficient_microvolt_per_K": {"900 K": -75}, "undoped_seebeck_coefficient_with_scattering_by_density_of_states_microvolt_per_K": {"900 K": -150}, "undoped_conductivity_over_relaxation_time_1e18_per_ohm_m_s": {"900 K": 0.00015}, "undoped_carriers_of_each_sign_per_cm3": {"900 K": 1300000000000000.0}, "fermi_level_above_the_conduction_band_bottom_eV": {"300 K": [-0.09, -0.03, 0.05, 0.25], "600 K": [-0.24, -0.12, 0.01, 0.24], "900 K": [-0.42, -0.24, -0.05, 0.22]}, "conductivity_mass_in_electron_masses": {"300 K": [0.39, 0.39, 0.43, 0.5], "600 K": [0.44, 0.44, 0.46, 0.49], "900 K": [0.47, 0.47, 0.47, 0.49]}, "seebeck_mass_in_electron_masses": {"300 K": [1.2, 1.2, 1.2, 1.6], "600 K": [1.3, 1.3, 1.3, 1.7], "900 K": [1.4, 1.4, 1.5, 1.7]}, "highest_power_factor_over_relaxation_time_1e10_W_per_m_K2_s": {"300 K": 13, "600 K": 50, "900 K": 100}, "doping_at_that_power_factor_per_cm3": {"300 K": 1e+20, "600 K": 1e+21, "900 K": 1e+21}, "seebeck_coefficient_at_that_power_factor_microvolt_per_K": {"300 K": -138, "600 K": -94, "900 K": -133}, "with_a_coefficient_of_at_least_100_microvolt_per_K": {"highest_power_factor_over_relaxation_time_1e10_W_per_m_K2_s": {"600 K": 49}, "doping_at_that_power_factor_per_cm3": {"600 K": 9e+20}, "seebeck_coefficient_at_that_power_factor_microvolt_per_K": {"600 K": -100}}, "gap_of_these_bands_eV": 1.86}, "structure": {"cell": {"a": 5.46}, "sites": [["Ga", "3c", 0, 0.5, 0.5], ["Al", "1a", 0, 0, 0], ["P", "4e", 0.25, 0.25, 0.25]], "relaxed_in": "r²SCAN", "starting_structure": "an ordered model of a disordered alloy, made by putting other elements into a structure from the Materials Project or the Crystallography Open Database and relaxing it with the learned potential PET-OMat"}, "ground_state": {"method": "r²SCAN", "program": "dft", "energy_above_hull_meV_per_atom": 3, "magnetic_order": "none"}, "notes_on_the_results": {"notes": ["The bands have a gap of 1.86 eV, against a gap of 1.88 eV without spin–orbit coupling.", "Within 0.3 eV of their bottom, the conduction bands have minima at a point near k = (0.12, 0, 0) (6 valleys), at Γ (one valley, 0.07 eV higher), at Γ (one valley, shared by 2 bands, 0.14 eV higher) and at R (one valley, shared by 3 bands, 0.21 eV higher). Here k is in the reciprocal axes of the conventional cell. Valleys with a barrier of under 15 meV between them count as one.", "The undoped values hang on the gap, and the coefficient above all on the assumption that electrons and holes have the same relaxation time. At 900 K they hold only for a perfect crystal, since a real one's defects can outnumber so few carriers. At 900 K the coefficient can be tens of μV/K off, since the sums count no state over 18 kT from the Fermi level. At 300 and 600 K the gap is too wide for the sums to give them.", "The highest power factor is sought among the dopings of 10¹⁷ to 10²¹ per cm³ that give the coefficient the carriers' own sign, and leave the Fermi level within 0.5 eV of the gap. At 600 and 900 K it is still rising at one of those limits. At 600 K its coefficient is under 100 μV/K in size, so the carriers' own conduction of heat would leave a poor thermoelectric."], "on_the_method": {"known_error": "In our only tests with gaps over 1 eV in r²SCAN, on three oxides and TiCoSb, whose gaps reach 2.2 eV, it fell short of all 14 measured coefficients, typically by a third."}}, "run_times": {"this_property": ["r²SCAN+SOC single point with band energies, 2 runs (8 atoms, 54 k-points): 13 s (bands at 19 k-points) and 13 s (bands at 23 k-points) on 4 vCPUs (AMD EPYC).", "r²SCAN+SOC single point with band energies, 2 runs (8 atoms, 54 k-points): 11 s (bands at 90 k-points) and 12 s (bands at 70 k-points) on 16 vCPUs (AMD EPYC).", "BoltzTraP2, band interpolation and Boltzmann transport (8 atoms, 28 bands, 174 irreducible k-points): 18 s on 4 vCPUs (AMD EPYC).", "BoltzTraP2, band interpolation and search for valleys (8 atoms, 28 bands, 174 irreducible k-points): 17 s on 4 vCPUs (AMD EPYC).", "Together these used 10 vCPU-minutes."]}}